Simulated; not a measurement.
{"what": "The passage of one Cs atom through monolayer 1H-TaS₂ with no defect.", "series": ["Metals through monolayer 1H-TaS₂ with no defect (the metal changes)", "Cs through openings in monolayer 1H-TaS₂ (the opening changes)", "Cs through sheets with no defect (the sheet changes)"], "method": "Plane-wave PAW DFT in our DFT code, with a smooth cutoff about 330 eV, Gaussian smearing of 0.1 eV, a dipole correction and a search for lower electronic states at each minimum and top. Structures, and every value that names no other method, are from rev-vdW-DF2 on a shifted 2×2 k-mesh, at its own lattice constant. The values of r²SCAN+rVV10, RPBE are single points at those structures, and not their own minima or saddles. RPBE has no dispersion. In our tests r²SCAN+rVV10 made cells of this sheet magnetic with no guest, which is probably false and makes that method's values noisy. Each value under energies includes the change that rev-vdW-DF2 gave on a shifted 4×4 k-mesh. The periodic cell is neutral, with one guest, and the sheet free-standing, with no substrate, metal film or field. Energies are static, with no zero-point or thermal terms, and with collinear spin and no spin–orbit coupling.", "search": "The learned potential PET-MAD-S 1.6 proposed the structures: it dropped the atom on up to ten spots of each face (or of one, where they're alike) and put it at 16 random places in the sheet, all within 2.5 Å of the cell's middle, and relaxed 2 ways through, of which 1 had its minima relaxed in DFT. The minima and tops given here were then relaxed in rev-vdW-DF2, with every atom free and the cell fixed, the tops by a climbing elastic band. The atom was also dropped on any of the usual sites that those lacked in rev-vdW-DF2 itself. The path is the lowest over all those hops, which may be joined through copies by symmetry. Hops that looked far lower than the highest weren't climbed. No path was tried on which the atom stays behind in place of one of the sheet's, so a lower route may exist.", "lab_check": "The barriers are unchecked, as we found no measured one for a metal's passage through a known opening. Against related measurements, mostly on supported sheets or bulk crystals, r²SCAN+rVV10 missed two of our marks. Taking a top under the free atom's energy plus 0.3 eV as passable, it gave 4 of 5 reported outcomes (3 of them inferred with DFT's help), but not the only one that was blocked, Au at bilayer silica. For K on graphene it gave a binding 46% (0.46 eV) stronger, and a height just over 7% lower, than those on graphite, against marks of 25% and 7%. It met our marks on 6 bond lengths in graphene's holes (1.2% off on average; 4 are EXAFS fits of N-doped carbon powders) and on adatoms' sites and magnetism (5 of 6 right, but not Co's site).", "known_errors": "The search can miss a lower path or minimum. A second one, with other random starts and twice the effort, moved 5 of 58 random cases' barriers by over 0.1 eV: one down by 0.4 eV (53%), and four up by 8 to 14%. Another learned potential led DFT to a barrier over 0.1 eV lower in 2 of 27 (by 4 to 5%), and to such a deeper minimum in 1 of 28 (by 7% of its binding). Cells about twice as large moved 10 barriers by 0.05 eV on average (1.5% of their mean, but 45% of the smallest), and their binding energies by up to 7%, though the cases that depend most on the k-mesh weren't among them. In 4 cases VASP, on the same structures, differed by up to 0.02 eV in the barrier (at most 8%) and up to 0.13 eV in the binding energy (29% of that one).", "definitions": "A minimum counts if the guest has pulled none of the sheet's atoms from its place, or else only where no other was found. A landing is the lowest such one that an atom dropped from that side relaxed into, which can lie within the sheet, or at which the proposed paths stopped at over 2.1 Å from the middle on that side, if the way from there has the same top. A barrier is the path's top over that landing, so it leaves out the energy to get away again afterwards. The binding energy is the free atom's and the empty sheet's, less that of the deepest minimum that counts, which needn't lie on the path. A height is over the sheet's middle plane, as that lies about the atom. The solid metal is bcc Cs.", "empty_sheet": {"cell": "Ta16S32", "unstrained_lattice_constant_A": 3.325, "faces_are_alike": true, "widest_straight_channel_radius_to_the_nuclei_A": 1.92, "cell_moment_muB": {"rev-vdW-DF2": 0.0, "r²SCAN+rVV10": 0.02, "RPBE": 0.05}, "work_function_of_the_upper_face_eV": 6.12}, "free_atom_moment_muB": {"rev-vdW-DF2": 1.0, "r²SCAN+rVV10": 1.0, "RPBE": 1.0}, "energies": {"barrier_from_above_eV": {"rev-vdW-DF2": 12.14, "r²SCAN+rVV10": 13.02, "RPBE": 12.94}, "binding_energy_eV": {"rev-vdW-DF2": 3.61, "r²SCAN+rVV10": 3.72, "RPBE": 3.13}, "top_over_the_free_atom_eV": {"rev-vdW-DF2": 8.52, "r²SCAN+rVV10": 9.3, "RPBE": 9.81}, "deepest_minimum_over_the_solid_metal_eV": {"rev-vdW-DF2": -2.9}, "top_over_the_solid_metal_eV": {"rev-vdW-DF2": 9.24}}, "agreement": {"barrier_from_above": "The 3 functionals span 0.88 eV (7% of rev-vdW-DF2's value), and agree on the sign.", "binding_energy": "The 3 functionals span 0.59 eV (16% of rev-vdW-DF2's value), and agree on the sign.", "top_over_the_free_atom": "The 3 functionals span 1.29 eV (15% of rev-vdW-DF2's value), and agree on the sign."}, "rates": {"about": "log₁₀ of the passages a second of an atom at the upper landing, by Arrhenius's law with an assumed, and not calculated, attempt frequency of 10¹³ per second. It leaves out getting away on the far side, and the atom's leaving by easier ways.", "at_100_C": {"rev-vdW-DF2": -151.0, "r²SCAN+rVV10": -162.8, "RPBE": -161.8, "spread_in_decades": 11.9}, "at_400_C": {"rev-vdW-DF2": -77.9, "r²SCAN+rVV10": -84.5, "RPBE": -83.9, "spread_in_decades": 6.6}}, "landing_from_above": {"height_A": 4.29, "nearest_neighbours_A": {"S": [3.35, 3.35, 3.35]}, "guest_hirshfeld_moment_muB": 0.0, "guest_bader_charge_e": 0.89, "largest_move_of_a_sheet_atom_A": 0.05, "cell_moment_muB": {"rev-vdW-DF2": 0.0, "r²SCAN+rVV10": 0.24, "RPBE": 0.0}, "work_function_of_the_upper_face_eV": 4.31}, "top_of_the_path": {"height_A": 0.13, "nearest_neighbours_A": {"Ta": [2.58, 2.98, 2.98, 3.6, 3.6], "S": [2.76, 2.83, 3.08, 3.08, 3.31, 3.31]}, "guest_hirshfeld_moment_muB": 0.0, "guest_bader_charge_e": 0.57, "sheet_bonds_opened": ["S–Ta from 2.48 to 5.10 Å", "S–Ta from 2.48 to 5.09 Å"], "sheet_bonds_made": ["S–Ta from 4.15 to 2.57 Å", "S–Ta from 4.15 to 2.51 Å", "S–Ta from 4.14 to 2.61 Å"], "largest_move_of_a_sheet_atom_A": 1.65, "cell_moment_muB": {"rev-vdW-DF2": 0.0, "r²SCAN+rVV10": 0.29, "RPBE": 0.0}, "work_function_of_the_upper_face_eV": 5.86, "energy_of_bending_the_sheet_alone_eV": 8.2}, "path": {"about": "From above to below, in rev-vdW-DF2, without the finer mesh. Energies count from the landing from above, and the images' include the smearing's entropy.", "steps": [{"minimum_eV": 0.0, "height_A": 4.29, "nearest_neighbours_A": {"S": [3.35, 3.35, 3.35]}}, {"hop": "climbed", "top_eV": 12.19, "images_height_A": [4.29, 4.22, 3.42, 1.74, 0.13, -1.9, -3.34, -4.21, -4.29], "images_eV": [0.01, 0.19, 4.13, 10.33, 12.21, 9.1, 3.37, 0.32, 0.01], "images_cell_moment_muB": [0, 0, 0, 0, 0, 0, 0, 0, 0]}, {"minimum_eV": 0.0, "height_A": -4.29, "nearest_neighbours_A": {"S": [3.35, 3.35, 3.35]}}]}, "structures": {"about": "Cartesian positions in Å, from rev-vdW-DF2, of the guest and of 24 of the sheet's atoms about its way.", "cell": [[13.302, 0.0, 0.0], [-6.651, 11.52, 0.0], [0.0, 0.0, 17.0]], "empty": ["Ta 0.00 1.92 0.00", "S 1.66 0.96 1.57", "S 1.66 0.96 -1.57", "Ta -1.66 4.79 0.00", "S 0.00 3.84 1.57", "S 0.00 3.84 -1.57", "Ta 1.66 -0.96 0.00", "S 3.32 -1.92 1.56", "S 3.32 -1.92 -1.56", "Ta 3.31 1.92 0.00", "Ta 1.65 4.79 0.00", "S -4.99 0.96 1.57", "S -4.99 0.96 -1.57", "S -3.33 -1.92 1.57", "S -3.33 -1.92 -1.57", "Ta -3.33 1.92 0.00", "S -1.66 0.96 1.57", "S -1.66 0.96 -1.57", "S -3.32 3.84 1.57", "S -3.32 3.84 -1.57", "Ta -0.01 -3.83 0.00", "Ta -1.67 -0.96 0.00", "S 0.00 -1.92 1.57", "S 0.00 -1.92 -1.57"], "landing_from_above": ["Cs 0.01 0.02 4.28", "Ta 0.00 1.97 -0.02", "S 1.67 0.96 1.54", "S 1.66 0.95 -1.55", "Ta -1.66 4.79 0.00", "S 0.00 3.84 1.59", "S 0.00 3.85 -1.58", "Ta 1.68 -0.98 -0.02", "S 3.32 -1.92 1.59", "S 3.33 -1.93 -1.58", "Ta 3.34 1.95 -0.02", "Ta 1.66 4.78 0.00", "S -4.99 0.96 1.56", "S -5.00 0.95 -1.56", "S -3.32 -1.92 1.59", "S -3.34 -1.93 -1.58", "Ta -3.35 1.95 -0.02", "S -1.67 0.96 1.53", "S -1.66 0.96 -1.54", "S -3.33 3.85 1.57", "S -3.32 3.86 -1.57", "Ta -0.01 -3.85 -0.01", "Ta -1.68 -0.99 -0.02", "S 0.00 -1.93 1.55", "S 0.00 -1.92 -1.56"], "top_of_the_path": ["Cs -0.79 1.46 0.21", "Ta 1.43 2.74 -0.14", "S 1.94 0.92 1.52", "S 1.91 0.87 -1.61", "Ta -1.62 4.95 0.00", "S 0.11 4.10 1.52", "S 0.05 4.09 -1.62", "Ta 1.82 -1.01 0.00", "S 3.42 -1.94 1.56", "S 3.32 -1.97 -1.66", "Ta 3.80 1.66 -0.04", "Ta 1.67 5.33 -0.04", "S -5.24 0.77 1.56", "S -5.23 1.19 -1.68", "S -3.60 -2.05 1.57", "S -3.24 -2.24 -1.68", "Ta -3.73 1.98 0.23", "S -2.56 0.46 2.07", "S -2.87 0.27 -1.29", "S -3.23 3.91 1.64", "S -3.30 3.80 -1.45", "Ta -0.01 -3.86 0.06", "Ta -1.82 -1.33 0.23", "S 0.10 -1.87 1.64", "S -0.03 -1.88 -1.45"]}, "run_times": ["relaxation with rev-vdW-DF2 in our DFT code (3 atoms): 9 s on 8 vCPUs (AMD EPYC).", "starting structures, relaxed by the learned potential PET-MAD-S 1.6 (48 atoms): 29 s on 4 vCPUs (AMD EPYC).", "rev-vdW-DF2 relaxations in our DFT code, with searches for lower electronic states, 8 runs (48 to 49 atoms): 63 to 143 s each on 16 vCPUs (AMD EPYC).", "a search for resting places and paths, by the learned potential PET-MAD-S 1.6 (49 atoms): 355 s on 8 vCPUs (Intel Xeon).", "rev-vdW-DF2 climbing elastic band in our DFT code, with a search for lower electronic states at its top (49 atoms): 492 s on 16 vCPUs (AMD EPYC).", "single points in our DFT code, with searches for lower electronic states, by rev-vdW-DF2, r²SCAN+rVV10, RPBE, 4 runs (1 to 49 atoms): 29 to 1,253 s each on 16 vCPUs (AMD EPYC).", "single points in our DFT code, with searches for lower electronic states, by rev-vdW-DF2 (48 atoms): 87 s on 16 vCPUs (AMD EPYC).", "rev-vdW-DF2 relaxation of the solid metal in our DFT code (1 atoms): 21 s on 8 vCPUs (AMD EPYC)."]}